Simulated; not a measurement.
{"formula": "Sc2Pd2Bi", "space_group": "P4/mbm", "property": "plasma frequency and Fermi velocity", "method": {"name": "r²SCAN", "program": "The DFT code and BoltzTraP2 26.3.1", "known_error": "In our tests on 28 metals, its plasma frequencies missed the measured ones by 13% in the median and were mostly too high, most of all in the magnets Fe and FeSn, at 1.7 and 2.6 times the measured."}, "notes": ["BoltzTraP2 interpolated the bands from 280 irreducible k-points. The sums over the Fermi surface are at 300 K, without spin–orbit coupling. The plasma frequency is Drude's, unscreened. All electrons are taken to have one mean free path λ, which isn't calculated. Correlations that make electrons heavier are left out."], "values": {"plasma_frequency_eV": 4.48, "rms_fermi_velocity_1e5_m_per_s": 5.25, "resistivity_times_mean_free_path_1e-16_ohm_m2": 14.3, "lowest_plasma_frequency_eV": 3.09, "highest_plasma_frequency_eV": 6.41, "resistivity_times_mean_free_path_along_best_axis_1e-16_ohm_m2": 7.8, "resistivity_times_mean_free_path_along_worst_axis_1e-16_ohm_m2": 24.3}, "structure": {"cell": {"a": 7.65, "c": 3.381}, "sites": [["Sc", "4g", 0.1644, 0.6644, 0], ["Pd", "4h", 0.3724, 0.8724, 0.5], ["Bi", "2b", 0, 0, 0.5]], "relaxed_in": "r²SCAN", "starting_structure": "a calculated one from the Open Quantum Materials Database"}, "ground_state": {"method": "r²SCAN", "program": "dft", "energy_above_hull_meV_per_atom": 91, "magnetic_order": "none"}, "notes_on_the_results": {"notes": ["The plasma frequency is 3.09 eV in the ab plane and 6.41 along c, with a root mean square of 4.48. On their own k-mesh, these sums have 0.55 states per eV and atom at the Fermi level.", "The resistivity times λ is 24.3 × 10⁻¹⁶ Ω m² in the ab plane and 7.80 along c, with a harmonic mean of 14.3."]}, "run_times": {"this_property": ["r²SCAN single point with band energies (10 atoms, 216 k-points, bands at 54 k-points): 23 s on 4 vCPUs (AMD EPYC).", "r²SCAN single point with band energies, 4 runs (10 atoms, 216 k-points): from 12 s (bands at 120 k-points) to 20 s (bands at 320 k-points) on 16 vCPUs (AMD EPYC), summing to 65 s.", "BoltzTraP2, band interpolation and Boltzmann transport, 3 runs (10 atoms, 8 bands): from 4 s (54 irreducible k-points) to 5 s (280 irreducible k-points) on 4 vCPUs (Intel Xeon), summing to 13 s.", "Together these used 20 vCPU-minutes."]}}